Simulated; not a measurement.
{"formula": "La7BiSb2N2", "space_group": "I4/mmm", "property": "plasma frequency and Fermi velocity", "method": {"name": "r²SCAN+rVV10", "program": "The DFT code and BoltzTraP2 26.3.1", "known_error": "In our tests on 28 metals, its plasma frequencies missed the measured ones by 13% in the median and were mostly too high, most of all in the magnets Fe and FeSn, at 1.7 and 2.6 times the measured."}, "notes": ["BoltzTraP2 interpolated the bands from 180 irreducible k-points. The sums over the Fermi surface are at 300 K, without spin–orbit coupling. The plasma frequency is Drude's, unscreened. All electrons are taken to have one mean free path λ, which isn't calculated. Correlations that make electrons heavier are left out."], "structure": {"cell": {"a": 5.022, "c": 26.704}, "sites": [["La", "2a", 0, 0, 0], ["La", "4e", 0, 0, 0.1934], ["La", "8g", 0, 0.5, 0.0915], ["Bi", "2b", 0, 0, 0.5], ["Sb", "4e", 0, 0, 0.3189], ["N", "4e", 0, 0, 0.1021]], "relaxed_in": "r²SCAN+rVV10", "starting_structure": "a calculated one from the Alexandria database"}, "values": {"plasma_frequency_eV": 3.24, "rms_fermi_velocity_1e5_m_per_s": 3.5, "resistivity_times_mean_free_path_1e-16_ohm_m2": 18.6, "lowest_plasma_frequency_eV": 1.51, "highest_plasma_frequency_eV": 3.82, "resistivity_times_mean_free_path_along_best_axis_1e-16_ohm_m2": 13.5, "resistivity_times_mean_free_path_along_worst_axis_1e-16_ohm_m2": 76.3}, "ground_state": {"method": "r²SCAN+rVV10", "program": "dft", "energy_above_hull_meV_per_atom": 49, "magnetic_order": "none"}, "notes_on_the_results": {"notes": ["The plasma frequency is 3.82 eV in the ab plane and 1.51 along c, with a root mean square of 3.24. On their own k-mesh, these sums have 0.92 states per eV and atom at the Fermi level.", "The resistivity times λ is 13.5 × 10⁻¹⁶ Ω m² in the ab plane and 76.3 along c, with a harmonic mean of 18.6."]}, "run_times": {"this_property": ["r²SCAN+rVV10 single point with band energies, 5 runs (12 atoms, 128 k-points): from 14 s (bands at 30 k-points) to 57 s (bands at 320 k-points) on 16 vCPUs (AMD EPYC), summing to 2.9 min.", "BoltzTraP2, band interpolation and Boltzmann transport, 3 runs (12 atoms): from 3 s (10 bands, 30 irreducible k-points) to 3 s (11 bands, 180 irreducible k-points) on 4 vCPUs (AMD EPYC), summing to 9 s.", "Together these used 46 vCPU-minutes."]}}